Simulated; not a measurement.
{"material": "amorphous As₄₀Ge₂₉Te₃₁", "family": "selector and phase-change alloys", "design": {"base": "Ge", "second": "Te", "second_percent": 31, "third": "As", "third_percent": 40, "fourth": null, "fourth_percent": 0}, "nominal_atomic_percent": {"As": 40.0, "Ge": 29.0, "Te": 31.0}, "method": "One cell of this glass, which learned potentials quenched from the melt and DFT then relaxed. One cell's values scatter about the glass's. The melts were cooled under a load, which was chosen to bring six trial glasses near their measured densities. So fast a quench leaves more disorder than a real glass has, and the composition may really crystallise or unmix. VASP then calculated the cells in r²SCAN+rVV10 at one k-point, without spin. A cell counts as relaxed if no force is over 0.15 eV/Å. A learned potential proposes how the ions follow a strain or a field, and directions in which it slides are pinned. That can leave one cell's modulus a fifth too high. The moduli are Voigt's averages, an upper bound. Neighbours are counted within 0.4 Å of the sum of their covalent radii but not across four-membered rings, and their means are over the atoms. The mean bond length averages each kind of bond's median. The formation energy is from the elements' crystals and molecules, whose runs had their own cutoff and k-meshes, with no correction. The electrons' responses are plain r²SCAN's. The spectrum is of independent electrons on a finer mesh, with the empty bands raised by HSE06's shift. Tauc's line is fitted where α is 100,000 to 400,000 per cm. The index is at 1550 nm, from that spectrum alone. The index leaves out the defects' absorption, below the Tauc gap or under 0.25 eV in r²SCAN. A nearly gapless cell's index can be a fifth from the others'.", "check_against_measurements": {"summary": "Against measurements on chalcogenide films and glasses, this method's mean error, and its root-mean-square error in a change, were: density 3% low and 4% (32 cases, and 1 with no value); Young's modulus 14% low and 20% (32 cases); index 7% high and 11% (18 cases); dielectric constant κ 4% high and 24% (8 cases, and 2 with no value); Tauc gap 22% low and 29% (27 cases). Over amorphous materials of all sorts, they were 1% high and 2% for 50 bond lengths, and 1% high and 13% for 53 coordination numbers. Between like materials the Tauc gap did no better than predicting no change. There were too few cases to judge dielectric constant κ. No formation energy or thermal conductivity was compared.", "properties": {"density": {"bar": "met", "least_change_taken_as_resolved": "10%"}, "Young's modulus": {"bar": "missed, with an error in a change of 20%, against a bar of 13% and 44% for predicting no change", "least_change_taken_as_resolved": "22%"}, "refractive index": {"bar": "missed, with an error in a change of 11%, against a bar of 3.5% and 22% for predicting no change", "least_change_taken_as_resolved": "13%"}, "mean bond length": {"bar": "missed, with an error in a change of 2.7% among films, against a bar of 2% and 22% for predicting no change", "least_change_taken_as_resolved": "4%"}, "mean coordination number": {"bar": "missed, with an error in a change of 13% (15% among films), against a bar of 10% and 69% for predicting no change", "least_change_taken_as_resolved": "17%"}}, "failed": {"Tauc gap, between like materials": "an error in a change of 29%, against a bar of 9% and 24% for predicting no change"}}, "atoms_in_the_cell": {"As": 40, "Ge": 29, "Te": 31}, "density_g_per_cm3": 5.215, "youngs_modulus_gpa": 30.226, "mean_coordination": 3.0, "mean_bond_length_angstrom": 2.555, "formation_energy_ev_per_atom": 0.08, "static_dielectric_constant": 17.905, "refractive_index": 4.215, "tauc_gap_ev": 0.752, "bulk_modulus_gpa": 19.756, "shear_modulus_gpa": 12.139, "electronic_dielectric_constant": 14.37, "hse06_gap_between_levels_at_gamma_ev": 0.802, "failures": [], "structure_from_the_learned_potential": {"cubic_cell_side_angstrom": 14.189, "positions_angstrom": {"As": [[13.195, 13.28, 7.018], [13.129, 12.554, 3.507], [14.022, 0.198, 4.922], [8.476, 5.408, 13.821], [9.311, 14.124, 8.796], [9.476, 3.225, 0.039], [6.636, 14.104, 5.991], [0.353, 5.248, 8.68], [7.176, 2.311, 5.919], [12.511, 12.317, 12.879], [2.058, 6.247, 7.207], [11.363, 5.864, 11.28], [3.946, 5.507, 1.899], [7.28, 11.187, 10.048], [10.205, 8.115, 0.692], [6.005, 5.408, 3.277], [6.092, 4.651, 13.96], [6.378, 7.746, 3.877], [2.177, 13.722, 5.035], [2.183, 2.042, 8.305], [12.146, 6.602, 0.588], [1.347, 4.585, 0.28], [4.376, 5.324, 5.135], [8.799, 13.032, 6.651], [2.571, 8.466, 8.171], [13.903, 1.416, 1.526], [7.974, 0.88, 2.1], [3.823, 6.325, 8.851], [11.786, 11.829, 5.506], [8.333, 8.204, 11.162], [9.454, 4.543, 3.195], [2.724, 9.608, 1.088], [3.965, 8.264, 4.146], [10.958, 6.377, 8.903], [11.845, 3.87, 3.008], [14.089, 2.699, 11.46], [3.695, 7.546, 12.492], [1.828, 11.323, 12.117], [0.425, 11.788, 14.074], [5.324, 9.396, 12.347]], "Ge": [[1.328, 14.017, 0.607], [10.846, 7.752, 4.606], [13.176, 7.279, 8.835], [10.045, 9.182, 12.67], [8.932, 5.835, 11.477], [9.799, 8.53, 9.217], [11.669, 4.167, 0.573], [9.723, 11.694, 1.429], [12.075, 10.189, 11.597], [3.808, 10.911, 13.498], [13.695, 3.098, 13.866], [4.159, 7.605, 0.708], [11.853, 3.492, 10.77], [1.438, 3.091, 2.251], [7.635, 2.264, 10.781], [13.617, 10.251, 5.872], [7.537, 11.148, 7.632], [6.996, 13.383, 3.627], [8.698, 2.314, 3.971], [4.798, 3.016, 5.937], [0.577, 7.018, 0.429], [2.854, 13.982, 2.662], [4.456, 10.218, 2.706], [1.667, 13.599, 11.229], [4.336, 8.807, 6.501], [4.888, 12.64, 2.567], [9.445, 2.242, 7.689], [12.318, 6.321, 3.045], [2.606, 1.831, 5.823]], "Te": [[0.744, 11.388, 7.742], [6.959, 13.883, 9.937], [10.976, 10.863, 9.333], [0.7, 6.9, 3.143], [4.817, 10.38, 9.969], [13.243, 13.796, 10.844], [5.159, 11.262, 6.509], [11.969, 2.848, 8.294], [10.627, 1.307, 5.389], [0.7, 10.57, 3.63], [14.104, 8.713, 10.844], [9.646, 5.535, 5.612], [13.185, 7.684, 6.167], [8.578, 8.867, 6.954], [5.131, 5.542, 11.712], [1.174, 5.044, 11.195], [2.646, 1.082, 12.923], [6.483, 8.835, 1.437], [8.701, 11.338, 13.251], [5.46, 12.807, 0.065], [2.946, 13.806, 8.991], [5.843, 6.625, 7.097], [1.101, 3.725, 4.795], [8.361, 11.148, 3.591], [8.017, 4.512, 9.399], [11.764, 10.085, 1.597], [3.916, 2.144, 2.189], [10.095, 1.898, 12.004], [10.432, 14.179, 1.704], [4.587, 3.136, 8.581], [6.19, 2.242, 12.979]]}}, "structure_relaxed_by_dft": {"cubic_cell_side_angstrom": 14.235, "positions_angstrom": {"As": [[13.016, 13.296, 6.96], [12.902, 12.504, 3.463], [13.865, 0.144, 4.806], [8.44, 5.473, 13.823], [9.382, 14.173, 8.834], [9.532, 3.329, 0.052], [6.649, 0.047, 6.061], [0.405, 5.29, 8.653], [7.12, 2.452, 5.863], [12.519, 12.334, 12.897], [2.498, 6.052, 7.531], [11.46, 5.925, 11.312], [4.31, 5.211, 2.142], [7.236, 11.252, 10.053], [10.253, 8.02, 0.644], [6.423, 5.258, 3.367], [6.056, 4.706, 13.708], [6.852, 7.671, 3.806], [1.956, 13.611, 5.043], [2.266, 2.085, 8.291], [12.287, 6.638, 0.488], [1.429, 4.564, 0.433], [4.317, 5.302, 4.647], [8.819, 13.162, 6.66], [2.246, 8.554, 7.47], [13.91, 1.379, 1.529], [7.985, 0.908, 2.106], [3.403, 7.394, 9.328], [11.673, 11.715, 5.516], [8.348, 8.215, 11.149], [9.597, 4.501, 3.16], [2.86, 9.577, 1.348], [4.5, 8.213, 4.284], [11.106, 6.428, 8.921], [11.98, 3.884, 3.028], [14.104, 2.716, 11.519], [3.622, 7.48, 12.692], [1.869, 11.305, 12.24], [0.376, 11.751, 14.116], [5.277, 9.339, 12.444]], "Ge": [[1.294, 13.993, 0.628], [10.899, 7.751, 4.621], [13.331, 7.384, 8.824], [10.071, 9.15, 12.678], [9.03, 5.902, 11.506], [9.818, 8.542, 9.188], [11.788, 4.216, 0.58], [9.615, 11.686, 1.407], [12.109, 10.202, 11.616], [3.846, 10.876, 13.705], [13.817, 3.122, 13.946], [4.22, 7.493, 0.879], [11.864, 3.502, 10.82], [1.388, 3.018, 2.395], [7.68, 2.282, 10.788], [13.607, 10.246, 5.809], [7.468, 11.244, 7.589], [6.979, 13.514, 3.703], [8.749, 2.314, 3.998], [4.669, 2.906, 5.422], [0.707, 7.021, 0.503], [2.76, 13.845, 2.707], [4.757, 10.173, 2.78], [1.688, 13.568, 11.264], [4.527, 8.925, 6.602], [4.923, 12.644, 2.629], [9.492, 2.259, 7.639], [12.422, 6.37, 2.995], [2.518, 1.674, 5.826]], "Te": [[0.646, 11.5, 7.651], [6.998, 13.945, 9.97], [10.94, 10.891, 9.366], [0.766, 7.014, 3.232], [4.689, 10.727, 10.266], [13.304, 13.771, 10.858], [5.009, 11.463, 6.622], [12.033, 2.754, 8.362], [10.715, 1.284, 5.354], [0.528, 10.564, 3.5], [0.035, 8.969, 10.737], [9.677, 5.524, 5.57], [13.276, 7.633, 6.137], [8.58, 8.916, 6.878], [5.055, 5.651, 11.497], [1.044, 5.088, 11.192], [2.651, 0.979, 12.988], [6.65, 8.667, 1.335], [8.598, 11.252, 13.275], [5.487, 12.834, 0.102], [3.039, 13.893, 9.051], [5.862, 7.458, 8.265], [0.949, 3.597, 4.94], [8.285, 11.246, 3.642], [8.049, 4.59, 9.482], [11.67, 10.09, 1.613], [3.84, 1.964, 2.257], [10.12, 1.934, 12.097], [10.402, 14.156, 1.717], [4.604, 3.276, 8.146], [6.245, 2.236, 13.041]]}}, "run_times": ["melt and quench on a learned NEP in LAMMPS, and an anneal on PET-MAD-S 1.6, 6 runs (100 atoms): 694 to 1,064 s each on 4 vCPUs (AMD EPYC, Intel Xeon).", "r²SCAN+rVV10 relaxation in VASP, 6 runs (100 atoms): 718 to 1,250 s each on 16 vCPUs (AMD EPYC).", "r²SCAN response to a field in VASP, 4 runs (100 atoms): 1,714 to 3,455 s each on 16 vCPUs (AMD EPYC, Intel Xeon).", "r²SCAN+rVV10 force constants in VASP, 4 runs (100 atoms): 409 to 916 s each on 16 vCPUs (AMD EPYC, Intel Xeon).", "r²SCAN+rVV10 elastic constants in VASP, 6 runs (100 atoms): 575 to 1,473 s each on 16 vCPUs (AMD EPYC, Intel Xeon).", "HSE06 levels in VASP, 4 runs (100 atoms): 156 to 372 s each on 16 vCPUs (AMD EPYC, Intel Xeon).", "r²SCAN optical spectrum in VASP, 4 runs (100 atoms): 535 to 747 s each on 16 vCPUs (AMD EPYC)."]}